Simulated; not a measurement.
{"formula": "V5SiC2", "space_group": "I4/mcm", "property": "dilute substitutional solute", "of": {"solute": "Ba"}, "method": {"name": "r²SCAN supercell, relaxed in a fixed cell and corrected for its strain", "program": "dft", "known_error": "In pure non-magnetic metals, plain r²SCAN missed 22 measured heats of solution by 0.13 eV on average and up to 0.5, 32 changes of volume by 0.6 Å³ and up to 3.8, with transition metals' the worst, and 18 bindings with a vacancy by 0.07 eV and up to 0.2, and all three heats at saturation were 0.3 to 0.7 eV too high; no compound was checked."}, "notes": ["One atom of Ba took the place of one of V or Si or C in a supercell of 80 atoms that repeats every 10.4 Å, and the atoms were relaxed in the fixed cell. Each of four unlike sites was calculated.", "An element's sites are numbered in the order in which the structure lists them."], "values": {"replaces": "V", "site": ["V", "16l", 0.1565, 0.6565, 0.1333], "heat_of_solution_from_its_element_eV": 8.65, "chemical_potential_of_the_replaced_atom_for_that_heat_from_its_element_eV": -0.33, "heat_of_solution_at_saturation_eV": 8.7, "change_of_volume_Å3_per_solute_atom": 15.3}, "structure": {"cell": {"a": 5.7, "c": 10.436}, "sites": [["V", "4c", 0, 0, 0], ["V", "16l", 0.1565, 0.6565, 0.1333], ["Si", "4a", 0, 0, 0.25], ["C", "8h", 0.3537, 0.8537, 0]], "relaxed_in": "r²SCAN", "starting_structure": "a calculated one from the Open Quantum Materials Database"}, "ground_state": {"method": "r²SCAN", "program": "dft", "energy_above_hull_meV_per_atom": 16, "magnetic_order": "none"}, "notes_on_the_results": {"notes": ["Its heat of solution on V2 is 8.65 eV, counted from bcc Ba (space group Im-3m). That is for the growth of the host that favours the solute most, with a chemical potential, counted from the element at 0 K, of −0.33 eV for V, in equilibrium with solid V₂C (structure by analogy) and solid V₆C₅ from the Materials Project. The heat would be 9.51 eV on Si, 10.75 eV on C and 11.40 eV on V1, in the growth that favours each. So those differences needn't be site preferences. The Ba prefers the site of V2 to that of Si by 0.95 eV where the host is grown poorest in V, and the site of V2 to that of Si by 0.77 eV where it is poorest in Si or C. At saturation the heat on V2 is 8.70 eV, with chemical potentials, counted from the elements at 0 K, of −0.05 eV for Ba and −0.33 eV for V, in equilibrium with solid V₃SiC (structure by analogy), solid V₂C (structure by analogy), solid Ba₂Si from the Materials Project and solid V₆C₅ from the Materials Project. That heat depends on how stable solid V₃SiC and solid V₂C really are, for which only a predicted structure was used. The higher the heat at saturation, the less dissolves.", "With the Ba on V2, relaxing moves the nearest atoms: 3 C by 0.05 to 0.19 Å outwards; 2 Si by 0.23 Å outwards; 1 V by 0.16 Å outwards. The Ba ends 0.52 Å off the site, and as nearest neighbours has 6 V at 2.45 to 2.90 Å, 3 C at 2.58 to 2.66 Å and 2 Si at 2.64 Å. By the cell's stress and the host's bulk modulus, each atom of Ba would swell the crystal by 15.3 Å³, or 144% of a mean atom's volume. For the fixed cell's strain, 0.15 eV has been taken off its energy there. For a large misfit, larger cells changed the heats by up to 0.2 eV in our three tests, and may change them by more. This state has no moments, and no run started with one on the solute.", "On Si the Ba would change the volume by +9.9 Å³, and has 10 V at 2.57 to 2.68 Å. On C it would change the volume by +19.9 Å³, and has 8 V at 2.37 to 2.46 Å and 1 C at 2.48 Å. On V1 it would change the volume by +16.2 Å³, and has 4 C at 2.43 Å, 8 V at 2.60 Å and 2 Si at 2.72 Å.", "No site between the atoms was calculated. Each cell was relaxed again after the Ba had been pushed 0.3 Å off its place, so that no symmetry could hold it. That gained no more than 0.02 eV. A lower form may still have been missed. Zero-point motion and the entropy of vibrations are left out."]}, "run_times": {"this_property": ["Choice of a supercell: 2 s on 16 vCPUs (AMD EPYC).", "r²SCAN single point, 3 runs (16 atoms, 960 k-points): 2.6 to 3.6 min each on 4 vCPUs (AMD EPYC), summing to 9.7 min.", "r²SCAN single point, 8 runs (80 atoms): from 87 s (3×3×3 k-mesh, spin-polarised) to 8.1 min (192 k-points) on 16 vCPUs (Intel Xeon), summing to 32 min.", "r²SCAN relaxation in a fixed cell, 12 runs (80 atoms, 3×3×3 k-mesh): from 37 s to 5.4 min (both of those: 4 steps) on 16 vCPUs (Intel Xeon), summing to 27 min.", "Together these used 16 vCPU-hours.", "Its runs, timed or not, include those on the perfect crystal, but not any shared ones behind its elements' energies and its competing phases."]}}